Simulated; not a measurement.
{"formula": "MgSnN2", "space_group": "I-42d", "property": "refractive index and optical absorption", "method": {"name": "r²SCAN by independent particles, moved to HSE06's gap, without excitons, local fields, phonons or spin–orbit coupling", "program": "dft", "known_error": "In our tests on 54 crystals with direct gaps over 1.2 eV, it missed the refractive index measured below the gap by 3% on average, while Abbe numbers were about a quarter too high, and absorption near the edge was often only half the measured."}, "notes": ["The onsets share the error of HSE06's gap. In our tests on 150 semiconductors to which it gave 1 to 4 eV, HSE06 missed the measured gap by 0.3 eV on average, and was up to about 1 eV too narrow in ionic ones.", "The remaining notes are on the crystal's structure and ground state.", "The gap in r²SCAN is typically 20 to 30% too narrow, by our tests."], "structure": {"cell": {"a": 4.83, "c": 9.564}, "sites": [["Mg", "4a", 0, 0, 0], ["Sn", "4b", 0, 0, 0.5], ["N", "8d", 0.254, 0.25, 0.125]], "relaxed_in": "r²SCAN", "starting_structure": "a calculated one from the Open Quantum Materials Database"}, "values": {"refractive_index_at_long_wavelengths": 2.3, "electronic_permittivity": 5.28, "refractive_index_at_589_nm": 2.53, "refractive_index_at_589_nm_by_polarisation": {"across c": 2.52, "along c": 2.55}, "birefringence_at_long_wavelengths": 0.019, "birefringence_at_589_nm": 0.026, "abbe_number": null, "onset_of_direct_absorption_at_1_per_μm_eV": 2.19, "onset_above_band_gap_eV": 0.01, "onset_of_direct_absorption_at_10_per_μm_eV": 3.04, "direct_absorption_at_589_nm_per_μm": 0, "efficiency_of_an_ideal_solar_cell_0.5_μm_thick_by_direct_absorption_percent": 18.5}, "ground_state": {"method": "r²SCAN", "program": "dft", "energy_above_hull_meV_per_atom": 21, "magnetic_order": "none"}, "notes_on_the_results": {"notes": ["Every transition is moved up by 0.68 eV, which makes the least direct gap 2.18 eV, as in HSE06. That is also its band gap.", "The transition across r²SCAN's least direct gap, at Γ, is allowed: its Kane energy 2|p|²/m is 8.27 eV, as a mean over polarisations (8.2 across c and 8.4 along c). That is summed over the 3 transitions within about 0.03 eV of the lowest.", "The polarisations' onsets lie close together: their spread, from where one reaches 1 per μm to where all do, is 0.01 eV.", "Up to 9 eV, the mean ε₂, smoothed, has peaks of 5.0 at 5.5 eV and 6.6 at 7.5 eV.", "The mean index rises by 0.1089 from 656 to 486 nm, for an Abbe number of 14.1, which doesn't count, since the crystal absorbs at or near those wavelengths.", "Sunlight (AM1.5G) offers 11.0 mA/cm² above the band gap of 2.18 eV, of which a film 500 nm thick on a mirror, with no reflection at its front, absorbs 10.7. With only the radiative loss of a perfect absorber with that gap, a film's efficiency would be 18.5%.", "The remaining notes are on the crystal's structure and ground state.", "The crystal lies 21 meV per atom above another structure of this formula, one from the Materials Project in space group Pna2_1."]}, "run_times": {"this_property": ["HSE06 single point (8 atoms, 147 k-points): 13 s on 16 vCPUs (AMD EPYC).", "r²SCAN single point with independent-particle optics, 2 runs (8 atoms, 128 k-points): 7 s (1 k-point for the optics, 11 empty bands) and 40 s (25 empty bands) on 4 vCPUs (AMD EPYC).", "Together these used 6.6 vCPU-minutes."]}}